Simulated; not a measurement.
{"formula": "VMn3Ir4", "space_group": "Pmmm", "property": "plasma frequency and Fermi velocity", "method": {"name": "r²SCAN", "program": "The DFT code and BoltzTraP2 26.3.1", "known_error": "In our tests on 28 metals, its plasma frequencies missed the measured ones by 13% in the median and were mostly too high, most of all in the magnets Fe and FeSn, at 1.7 and 2.6 times the measured."}, "notes": ["BoltzTraP2 interpolated the bands from 2907 irreducible k-points. The sums over the Fermi surface are at 300 K, without spin–orbit coupling. The plasma frequency is Drude's, unscreened. All electrons are taken to have one mean free path λ, which isn't calculated. Correlations that make electrons heavier are left out.", "These are the figures of the magnetic order that is given, and can change much with that order.", "The remaining notes are on the crystal's structure and ground state.", "r²SCAN can give a metal moments that are too large, or that the real one lacks, and can choose the wrong order.", "r²SCAN's large moments on Mn made several metals' volumes over 5% too large in our tests."], "values": {"plasma_frequency_eV": 3.14, "rms_fermi_velocity_1e5_m_per_s": 3.13, "resistivity_times_mean_free_path_1e-16_ohm_m2": 17.3, "lowest_plasma_frequency_eV": 1.61, "highest_plasma_frequency_eV": 3.94, "resistivity_times_mean_free_path_along_best_axis_1e-16_ohm_m2": 11.6, "resistivity_times_mean_free_path_along_worst_axis_1e-16_ohm_m2": 63.3}, "structure": {"cell": {"a": 3.548, "b": 3.925, "c": 7.852}, "sites": [["V", "1a", 0, 0, 0], ["Mn", "1c", 0, 0, 0.5], ["Mn", "2r", 0, 0.5, 0.2549], ["Ir", "1f", 0.5, 0.5, 0], ["Ir", "1h", 0.5, 0.5, 0.5], ["Ir", "2s", 0.5, 0, 0.2452]], "relaxed_in": "r²SCAN", "starting_structure": "a calculated one from the Alexandria database"}, "ground_state": {"method": "r²SCAN", "program": "dft", "energy_above_hull_meV_per_atom": 12, "magnetic_order": "antiferromagnetic"}, "notes_on_the_results": {"notes": ["The plasma frequency is 3.94 eV along b, 3.39 along a and 1.61 along c, with a root mean square of 3.14. On their own k-mesh, these sums have 0.53 states per eV and atom at the Fermi level.", "The resistivity times λ is 11.6 × 10⁻¹⁶ Ω m² along b, 14.0 along a and 63.3 along c, with a harmonic mean of 17.3."]}, "run_times": {"this_property": ["r²SCAN single point with band energies, 21 runs (16 atoms, 392 k-points, spin-polarised): from 44 s (bands at 84 k-points) to 94 s (bands at 320 k-points) on 16 vCPUs (AMD EPYC), summing to 24 min.", "BoltzTraP2, band interpolation and Boltzmann transport, 5 runs (16 atoms, 30 bands): from 7 s (84 irreducible k-points) to 81 s (2,907 irreducible k-points) on 4 vCPUs (AMD EPYC), summing to 2.0 min.", "Together these used 6.6 vCPU-hours."]}}